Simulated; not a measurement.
{"formula": "Tl2TcI4Br2", "space_group": "C2/m", "property": "Bader charges", "method": {"name": "r²SCAN+rVV10, with Bader's analysis of the density", "program": "our DFT code", "known_error": "In our tests on over 100 crystals, our DFT code's and VASP's mean charges of an element differed by 0.01 e in the median, and by about 0.3 e at most, in perchlorates, where our DFT code's match a calculation with all the electrons."}, "notes": ["A Bader charge is not an oxidation state: in a salt it's usually smaller, and in an alloy it also counts how the atoms share the space.", "Our own script averages the atoms' charges, and gives any maximum of the density on a bond between two like atoms of a non-metal or metalloid to those atoms.", "The values leave out spin–orbit coupling.", "The remaining notes are on the crystal's structure and ground state.", "Without a U, the gap in r²SCAN+rVV10 of a compound with moments on an open d shell can be several times too narrow.", "With spin–orbit coupling a gap in r²SCAN+rVV10 is usually too narrow, so it needn't be nearer the real one than the gap without.", "r²SCAN+rVV10 can choose the wrong magnetic order, or give one to a crystal that really has none."], "values": {"mean_charges_e": {"Tl": 0.68, "Tc": 1.15, "I": -0.38, "Br": -0.5}, "mean_basin_volumes_Å3": {"Tl": 32.0, "Tc": 15.0, "I": 40.9, "Br": 33.0}}, "structure": {"cell": {"a": 12.617, "b": 7.814, "c": 7.967, "beta": 128.19}, "sites": [["Tl", "4i", 0.2493, 0, 0.7193], ["Tc", "2a", 0, 0, 0], ["I", "8j", 0.0337, 0.2455, 0.793], ["Br", "4i", 0.2487, 0, 0.2998]], "relaxed_in": "r²SCAN+rVV10", "starting_structure": "a calculated one from the Alexandria database"}, "ground_state": {"method": "r²SCAN+rVV10", "program": "our DFT code", "energy_above_hull_meV_per_atom": 0, "magnetic_order": "antiferromagnetic"}, "run_times": {"this_property": ["Our DFT code, r²SCAN+rVV10 single point with Bader charges (18 atoms, 64 k-points, spin-polarised): 1.9 min on 16 vCPUs (Intel Xeon)."]}}